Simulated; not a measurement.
{"formula": "C10H12N2O3S", "space_group": "P-1", "property": "orbital make-up of the electronic states", "method": {"name": "r²SCAN+rVV10, with Löwdin's projections of the states", "program": "our DFT code", "known_error": "In our tests on 61 crystals, our DFT code and VASP agreed within 0.05 eV on a centre and 1 point on a share nine times in ten, but another choice of orbitals often changes a share by 10 to 60% of itself, and typically moves a centre by 0.1 eV, or by 0.3 for an early metal's d and 0.7 for a metal's p."}, "notes": ["Our DFT code projects the states on free atoms' orbitals, made orthogonal by Löwdin's method, and our own script averages over energy, so counts and shares are approximate.", "A shell's centre is the mean energy of the middle 80% of its filled states, over all its element's atoms, and its marks are the means around their 10% and 90% points. Its count includes its share of the bonds, so a formally empty shell has one too.", "What a shell has below the lowest energy that is counted, as in the 2s bands of N, O and F, is left out, so its count can be short.", "Energies are from the valence-band top, and states are counted down to −12 eV. A shell may have gaps between its marks, so its centre is a mean and needn't be a level. Weight in a distant band can pull a mark far out, and the centre too.", "The shares of the highest filled and the lowest empty state are means over any states that are degenerate with them. Those within 0.3 eV can differ, since a flatter band nearby can outweigh that state.", "The rest of the states lies in shells that aren't named, such as most elements' outer s, or in no orbital, as between the atoms.", "The remaining notes are on the crystal's structure and ground state.", "In a crystal of molecules, the gap in r²SCAN+rVV10 was typically 35 to 45% narrower than by G₀W₀ in our tests."], "structure": {"cell": {"a": 7.26, "b": 8.098, "c": 10.052, "alpha": 111.27, "beta": 97.34, "gamma": 95.85}, "sites": [["C", "2i", 0.0319, 0.236, 0.1898], ["C", "2i", 0.0337, 0.2431, 0.9132], ["C", "2i", 0.1186, 0.7092, 0.0157], ["C", "2i", 0.1159, 0.7117, 0.8763], ["C", "2i", 0.1822, 0.1902, 0.1182], ["C", "2i", 0.1846, 0.1944, 0.9814], ["C", "2i", 0.2137, 0.9148, 0.5393], ["C", "2i", 0.2747, 0.5999, 0.4871], ["C", "2i", 0.3136, 0.7671, 0.4552], ["C", "2i", 0.3486, 0.6639, 0.2038], ["H", "2i", 0.0329, 0.2293, 0.2952], ["H", "2i", 0.0354, 0.2449, 0.8066], ["H", "2i", 0.0624, 0.8678, 0.5189], ["H", "2i", 0.1232, 0.5543, 0.4671], ["H", "2i", 0.2353, 0.6777, 0.8233], ["H", "2i", 0.2682, 0.9551, 0.6548], ["H", "2i", 0.2377, 0.0316, 0.5106], ["H", "2i", 0.3036, 0.1581, 0.9284], ["H", "2i", 0.3306, 0.6314, 0.6011], ["H", "2i", 0.342, 0.4918, 0.422], ["H", "2i", 0.3598, 0.6, -0.0054], ["H", "2i", 0.4644, 0.8125, 0.4731], ["O", "2i", 0.2419, 0.7269, 0.3008], ["O", "2i", 0.3191, 0.1092, 0.2998], ["O", "2i", 0.482, 0.1211, 0.1363], ["N", "2i", 0.2781, 0.6556, 0.0697], ["N", "2i", 0.3378, 0.1367, 0.1889], ["S", "2i", 0.4439, 0.402, 0.7669]], "relaxed_in": "r²SCAN+rVV10", "starting_structure": "a measured one from the Crystallography Open Database"}, "values": {"filled_shells": {"C 2p": {"electrons_per_atom": 2.7, "centre_eV": -4.99, "lower_mark_eV": -9.3, "upper_mark_eV": -1.7}, "H 1s": {"electrons_per_atom": 0.7, "centre_eV": -5.36, "lower_mark_eV": -9.6, "upper_mark_eV": -3.0}, "O 2p": {"electrons_per_atom": 4.3, "centre_eV": -4.14, "lower_mark_eV": -8.8, "upper_mark_eV": -1.4}, "N 2p": {"electrons_per_atom": 2.7, "centre_eV": -6.94, "lower_mark_eV": -9.7, "upper_mark_eV": -1.8}, "S 3p": {"electrons_per_atom": 4.4, "centre_eV": -1.15, "lower_mark_eV": -5.1, "upper_mark_eV": -0.1}}, "shares_within_0.3_eV_of_the_valence_band_top_percent": {"S 3p": 67, "C 2p": 17, "N 2p": 11, "O 2p": 3, "H 1s": 1, "the rest": 2}, "shares_within_0.3_eV_of_the_conduction_band_bottom_percent": {"O 2p": 39, "C 2p": 30, "N 2p": 24, "S 3p": 3, "the rest": 3}, "shares_of_the_highest_filled_state_percent": {"S 3p": 51, "C 2p": 26, "N 2p": 18, "O 2p": 4, "the rest": 1}, "shares_of_the_lowest_empty_state_percent": {"O 2p": 38, "C 2p": 31, "N 2p": 23, "S 3p": 3, "H 1s": 1, "the rest": 3}}, "ground_state": {"method": "r²SCAN+rVV10", "program": "our DFT code", "energy_above_hull_meV_per_atom": 301, "magnetic_order": "none"}, "notes_on_the_results": {"notes": ["The remaining notes are on the crystal's structure and ground state.", "Its volume ends 5% smaller than in the measured structure from which it began. The calculation leaves out thermal and zero-point expansion."]}, "run_times": {"this_property": ["Our DFT code, r²SCAN+rVV10 single point with density of states (56 atoms, 48 k-points, 384-point k-mesh for the density of states): 2.8 min on 16 vCPUs (Intel Xeon)."]}}